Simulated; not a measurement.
{"formula": "Sr2Pd2Zn", "space_group": "Immm", "property": "Bader charges", "method": {"name": "r²SCAN, with Bader's analysis of the density", "program": "our DFT code", "known_error": "In our tests on over 100 crystals, our DFT code's and VASP's mean charges of an element differed by 0.01 e in the median, and by about 0.3 e at most, in perchlorates, where our DFT code's match a calculation with all the electrons."}, "notes": ["A Bader charge is not an oxidation state: in a salt it's usually smaller, and in an alloy it also counts how the atoms share the space.", "Our own script averages the atoms' charges, and gives any maximum of the density on a bond between two like atoms of a non-metal or metalloid to those atoms.", "Electrons between the atoms, as in an electride, count as an atom's unless the density has a maximum there."], "structure": {"cell": {"a": 4.371, "b": 5.875, "c": 9.349}, "sites": [["Sr", "4i", 0, 0, 0.3048], ["Pd", "4g", 0, 0.2461, 0], ["Zn", "2b", 0, 0.5, 0.5]], "relaxed_in": "r²SCAN", "starting_structure": "a calculated one, made by putting other elements into a structure from the Materials Project or the Crystallography Open Database and relaxing it with the learned potential PET-OMat"}, "values": {"mean_charges_e": {"Sr": 1.29, "Pd": -1.18, "Zn": -0.2}, "mean_basin_volumes_Å3": {"Sr": 20.4, "Pd": 28.6, "Zn": 22.1}}, "ground_state": {"method": "r²SCAN", "program": "our DFT code", "energy_above_hull_meV_per_atom": 0, "magnetic_order": "none"}, "run_times": {"this_property": ["Our DFT code, r²SCAN single point with Bader charges (5 atoms, 784 k-points): 19 s on 4 vCPUs (AMD EPYC)."]}}